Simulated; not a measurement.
{"formula": "NaSr4Sb3O12", "space_group": "P2_1/c", "property": "electronic permittivity and Born charges", "method": {"name": "HSE06 perturbation theory, with the ions held, on the structure from r²SCAN", "program": "dft", "known_error": "In our tests of HSE06 on 19 crystals without moments, the electronic permittivity was typically 2% from the measured one, and at worst 35% too low."}, "notes": ["The indices and the reflectance, at normal incidence, hold well below the gap and above the vibrations, and the polarisability is by Clausius and Mossotti's relation. A single permittivity is a mean over directions, and the single index and the reflectance follow from the mean electronic permittivity. The principal indices are listed lowest first, and the birefringence is their spread.", "Tensors have x along a and y in the plane of a and b, and a Born tensor is that of the atom at its site's listed position, with a row for each direction of the field. An element's sites are numbered in the structure's order.", "The structure's stability wasn't tested in HSE06.", "The values leave out spin–orbit coupling.", "The remaining notes are on the crystal's structure and ground state.", "The gap in r²SCAN is typically 20 to 30% too narrow, by our tests."], "caution": "Some of these results are doubtful; see the notes after them.", "structure": {"cell": {"a": 8.119, "b": 8.103, "c": 11.453, "beta": 134.83}, "sites": [["Na", "2a", 0, 0, 0], ["Sr", "4e", 0.0268, 0.246, 0.2617], ["Sr", "4e", 0.4618, 0.7454, 0.7262], ["Sb", "2b", 0.5, 0, 0], ["Sb", "2c", 0, 0, 0.5], ["Sb", "2d", 0.5, 0, 0.5], ["O", "4e", 0.015, 0.7282, 0.0391], ["O", "4e", 0.2144, 0.5352, 0.9643], ["O", "4e", 0.2393, 0.5353, 0.4667], ["O", "4e", 0.2844, 0.0373, 0.7498], ["O", "4e", 0.3039, 0.0339, 0.2721], ["O", "4e", 0.4863, 0.2499, 0.0288]], "relaxed_in": "r²SCAN", "starting_structure": "a calculated one from the Materials Project"}, "values": {"electronic_permittivity": 3.56, "refractive_index": 1.89, "principal_refractive_indices": [1.885, 1.887, 1.891], "birefringence": 0.006, "reflectance_below_the_gap": 0.095, "electronic_polarisability_Å3_per_formula_unit": 29.4, "electronic_permittivity_tensor": [[3.57, 0, -0.01], [0, 3.55, 0], [-0.01, 0, 3.57]], "born_charges_e": [{"site": "Na", "mean": 1.18, "tensor": [[1.18, -0.09, -0.06], [0.05, 1.18, -0.09], [0.07, 0.08, 1.18]]}, {"site": "Sr1", "mean": 2.52, "tensor": [[2.43, 0.24, 0.19], [0.21, 2.5, -0.18], [0.14, -0.13, 2.62]]}, {"site": "Sr2", "mean": 2.51, "tensor": [[2.64, -0.15, -0.2], [-0.21, 2.48, -0.17], [-0.24, -0.24, 2.41]]}, {"site": "Sb1", "mean": 4.77, "tensor": [[3.42, -0.08, -0.05], [-0.34, 5.47, 0.13], [-0.28, -0.27, 5.42]]}, {"site": "Sb2", "mean": 4.77, "tensor": [[5.43, -0.42, -0.22], [-0.1, 3.39, 0.1], [0.22, 0.32, 5.5]]}, {"site": "Sb3", "mean": 4.74, "tensor": [[5.46, 0.21, 0.31], [-0.27, 5.44, 0.28], [0.06, 0.03, 3.34]]}, {"site": "O1", "mean": -1.92, "tensor": [[-2.0, 0.01, 0.08], [0.03, -1.86, -0.16], [0.02, -0.1, -1.89]]}, {"site": "O2", "mean": -2.34, "tensor": [[-3.73, -0.01, -0.02], [0.01, -1.64, 0.05], [-0.05, 0.03, -1.64]]}, {"site": "O3", "mean": -1.93, "tensor": [[-1.89, 0.18, -0.13], [0.12, -1.93, -0.01], [-0.09, 0, -1.96]]}, {"site": "O4", "mean": -2.34, "tensor": [[-1.65, -0.01, -0.01], [-0.04, -1.63, -0.08], [0.01, -0.1, -3.72]]}, {"site": "O5", "mean": -1.91, "tensor": [[-1.94, 0.01, 0.04], [0.02, -1.92, 0.02], [0.1, 0.06, -1.85]]}, {"site": "O6", "mean": -2.33, "tensor": [[-1.59, 0.04, 0.07], [0.05, -3.72, 0.04], [0.08, 0.03, -1.69]]}]}, "ground_state": {"method": "r²SCAN", "program": "dft", "energy_above_hull_meV_per_atom": 15, "magnetic_order": "none"}, "notes_on_the_results": {"notes": ["Those differ slightly, which adds to the error of any difference between the runs, and can by itself fail a check.", "The field's k-mesh was a little too coarse. So HSE06's response is corrected by two thirds of the change that r²SCAN shows from that mesh to a converged one, since HSE06's electronic permittivity changed by about that share in our tests. Uncorrected, the mean electronic permittivity is 3.51."]}, "run_times": {"this_property": ["HSE06 single point (40 atoms, 4 k-points): 15 s on 16 vCPUs (Intel Xeon).", "HSE06 DFPT permittivity and Born charges with their ground state (40 atoms, 4 k-points): 18 min on 16 vCPUs (Intel Xeon).", "r²SCAN DFPT permittivity and Born charges with their ground state (40 atoms, 4 k-points): 2.7 min on 16 vCPUs (Intel Xeon).", "r²SCAN DFPT permittivity and Born charges with their ground state (40 atoms, 3×3×3 k-mesh, further k-points of its own for the field's response): 26 s on 16 vCPUs (AMD EPYC).", "Together these used 5.6 vCPU-hours."]}}